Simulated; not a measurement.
{"subject": "Diffusion of Sn along the Σ13 (31-40)[0001] symmetric tilt boundary of Ru (hcp)", "series": ["Solutes and the host's own atoms diffusing along the Σ13 (31-40)[0001] symmetric tilt boundary of Ru (hcp), in which the moving element changes", "Diffusion of Sn along grain boundaries of Ru (hcp), in which the boundary changes", "Diffusion of Sn along the Σ13 (31-40)[0001] symmetric tilt boundary of metals, in which the host changes"], "method": "Plane-wave PAW r²SCAN, at a cutoff of 450 eV, with no spin–orbit coupling, zero-point energy, tunnelling or entropy. The periodic cell has 144 sites and one defect, 8.5 Å from its images. Its size is fixed, as are the atoms at its second boundary, 12.0 Å away. The perfect crystal's cell has 96 sites, and meshes that are about as dense. A learned potential proposed the defect's forms and the hops between them, some of several atoms at once, within about 4.5 Å of the boundary. An optimiser of ours then relaxed on r²SCAN's forces the forms that might be lowest, and the forms and saddles of the lowest routes, aiming at 0.03 eV/Å, on 5 k-points and with a Gaussian smearing of 0.25 eV. Those runs had no spin. It passed by those of the host's hops that the potential, corrected by the case's DFT results, put about 0.3 eV or more under their route's top. Hops in which atoms pass from site to site in a ring round the cell were left out. Each relaxed hop was traced from end to end, in steps that move no atom by more than about 1 Å, so a short one may have no points but its ends and its top. No frequencies were calculated. Each energy is a single point on 30 k-points, with a search for lower electronic states, extrapolated from a smearing of 0.15 eV. There the program solves a few k-points and interpolates to the rest, and the search's trials take a coarser mesh. The other methods are such single points on r²SCAN's deciding structures, on 30 k-points, scaled to their own volume of Ru: PBEsol (360 eV, lengths × 0.9954) and RPBE (360 eV, lengths × 1.0116). Lengths, charges and moments are r²SCAN's. A route is a chain of hops that carries Sn on without end, at least partly along the named direction, and its migration barrier is its highest point over that defect's lowest form. A guest and its vacancy or extra atom travel together, within about half the cell's width, so routes on which they part are left out. Each activation energy counts from the lowest state in its own cell, so where the boundary binds the mover it can have a higher one than the crystal and still carry more. An activation energy adds the cost of forming that defect from the lowest state of Sn in the same cell, with the host's atoms taken from or given to the perfect crystal.", "known_errors": "In random cases without a gap, a second search, twice as hard and on another potential, changed the easiest direction's value by 0.03 eV on average (2% of the mean value), and by over 0.1 eV in 4 of 32, and the other direction's by 0.02 eV on average (1% of the mean value), and by over 0.1 eV in 3 of 32. In tests, mostly of metals' grain boundaries, a new search in a cell of about twice the area changed the easiest direction's value by 0.15 eV on average (8% of the mean value), and by over 0.1 eV in 7 of 12, and the other direction's by 0.13 eV on average (6% of the mean value), and by over 0.1 eV in 3 of 11. One ordered boundary or interface at 0 K isn't a real one, which is more disordered and has many routes.", "lab_check": "This sort missed its lab check, of activation energies in metals. Differences between guests in one metal were off by 0.41 eV, or 148% of their measured size. Differences between metals' self-diffusion were off by 0.50 eV, or 54% of their measured size. Most guests' measurements are of the triple product, which includes segregation, and were compared with the route's top over the guest in the perfect crystal. The median of three of our higher-energy boundaries stood for a polycrystal. Each was taken in its easiest direction, though a real polycrystal needs the harder ones too.", "clean_boundary": {"method": "r²SCAN", "crystal": "hcp", "sigma": 13, "disorientation_deg": 27.8, "work_of_separation_J_m2": 5.06, "roomiest_hole_radius_A": 1.99, "roomiest_hole_radius_in_the_bulk_A": 1.89, "repeat_in_coincidence_cells": 1, "found_by": "A search of 13,219 trials on interatomic potentials, ranked by the learned PET-MAD, varied the grains' slide, the boundary's number of atoms and its repeat, at the crystal's composition. r²SCAN relaxed the lowest candidates, and this is the lowest of those that ended soundly, or the simplest that ties with it."}, "doubts": ["Some of these results are doubtful; see the notes after them."], "in_the_perfect_crystal": [{"defect": "Sn on a site", "searched": {"PET-MAD": {"starts": 5, "forms": 1}, "r²SCAN": {"forms": 1}}, "forms": [{"form": "A", "Sn": {"neighbours_A": {"Ru": [2.72, 2.72, 2.72, 2.72, 2.72, 2.72, 2.76, 2.76, 2.76, 2.76, 2.76, 2.77]}, "next_atom_beyond_those_A": 3.78, "Voronoi_volume_A3": 14.5, "from_the_nearest_Ru_site_A": 0.0, "Bader_charge_e": 0.64}, "over_the_lowest_form_eV": {"r²SCAN": 0.0}}], "lowest_form_over_the_lowest_state_of_Sn_here_eV": {"r²SCAN": 0.0, "PBEsol": 0.0, "RPBE": 0.0}}, {"defect": "Sn in place of Ru, with one Ru vacancy", "searched": {"PET-MAD": {"starts": 40, "forms": 8, "paths": 30}, "r²SCAN": {"forms": 3, "paths": 3, "further_tops_looked_at": 3}}, "forms": [{"form": "A", "Sn": {"neighbours_A": {"Ru": [2.66, 2.66, 2.69, 2.69, 2.76, 2.76, 2.77, 2.82, 2.82, 2.83, 2.83]}, "next_atom_beyond_those_A": 3.67, "Voronoi_volume_A3": 16.1, "from_the_nearest_Ru_site_A": 0.16, "Bader_charge_e": 0.6}, "emptiest_Ru_site_before_it_was_emptied": {"neighbours_A": {"Ru": [2.64, 2.64, 2.64, 2.64, 2.64, 2.64, 2.7, 2.7, 2.7, 2.7, 2.7, 2.7]}, "next_atom_beyond_those_A": 3.78, "Voronoi_volume_A3": 13.5}, "nearest_atom_to_that_site_now_A": 2.48, "Sn_to_that_A": 2.48, "over_the_lowest_form_eV": {"r²SCAN": 0.0}}, {"form": "B", "Sn": {"neighbours_A": {"Ru": [2.68, 2.68, 2.7, 2.71, 2.71, 2.73, 2.77, 2.77, 2.81, 2.82, 2.9]}, "next_atom_beyond_those_A": 3.67, "Voronoi_volume_A3": 16.0, "from_the_nearest_Ru_site_A": 0.13, "Bader_charge_e": 0.59}, "emptiest_Ru_site_before_it_was_emptied": {"neighbours_A": {"Ru": [2.64, 2.64, 2.64, 2.64, 2.64, 2.64, 2.7, 2.7, 2.7, 2.7, 2.7, 2.7]}, "next_atom_beyond_those_A": 3.78, "Voronoi_volume_A3": 13.5}, "nearest_atom_to_that_site_now_A": 2.57, "Sn_to_that_A": 2.57, "over_the_lowest_form_eV": {"r²SCAN": 0.1}}], "lowest_form_over_the_lowest_state_of_Sn_here_eV": {"r²SCAN": 2.25, "PBEsol": 2.44, "RPBE": 2.1}, "main_hops": [{"hop": 1, "between_forms": ["B", "B"], "atoms_that_move_A": [["Sn", 2.44]], "Sn_at_the_top": {"neighbours_A": {"Ru": [2.46, 2.52, 2.52, 2.59, 2.9, 2.9, 2.91, 2.91]}, "next_atom_beyond_those_A": 3.49, "Voronoi_volume_A3": 17.8, "Bader_charge_e": 0.67}, "top_over_its_two_ends_eV": {"r²SCAN": [0.96, 0.96]}, "top_over_the_lowest_form_eV": {"r²SCAN": 1.06}}, {"hop": 2, "between_forms": ["B", "one that isn't listed"], "atoms_that_move_A": [["Ru", 2.6]], "Ru_at_the_top": {"neighbours_A": {"Ru": [2.38, 2.44, 2.44, 2.54, 2.79, 2.79, 2.84, 2.84]}, "next_atom_beyond_those_A": 3.42, "Voronoi_volume_A3": 16.8, "Bader_charge_e": 0.08}, "top_over_the_lowest_form_eV": {"r²SCAN": 2.52}}, {"hop": 3, "between_forms": ["B", "B"], "atoms_that_move_A": [["Ru", 2.8]], "Ru_at_the_top": {"neighbours_A": {"Ru": [2.35, 2.48, 2.48, 2.79, 2.79, 2.79, 2.79], "Sn": [2.63]}, "next_atom_beyond_those_A": 3.43, "Voronoi_volume_A3": 16.9, "Bader_charge_e": -0.01}, "top_over_its_two_ends_eV": {"r²SCAN": [2.44, 2.44]}, "top_over_the_lowest_form_eV": {"r²SCAN": 2.53}}], "lowest_route_in_any_direction": {"hops_in_a_repeat": 5, "repeat_A": 2.7, "highest_hop": 3, "migration_barrier_eV": {"r²SCAN": 2.53, "PBEsol": 2.62, "RPBE": 2.34}}}, {"defect": "Sn as an interstitial, or on a site beside an interstitial Ru atom", "not_calculated": "The learned potential put this defect's forms, and any routes that it found, over 1 eV above another's."}], "at_the_boundary": [{"defect": "Sn on a site", "searched": {"PET-MAD": {"starts": 29, "forms": 13}, "r²SCAN": {"forms": 1}}, "forms": [{"form": "A", "Sn": {"height_A": 0.81, "neighbours_A": {"Ru": [2.7, 2.73, 2.83, 2.83, 2.84, 2.84, 2.88, 2.88, 2.88, 3.08, 3.09, 3.09, 3.1, 3.36]}, "next_atom_beyond_those_A": 3.56, "Voronoi_volume_A3": 16.8, "from_the_nearest_Ru_site_A": 0.17, "Bader_charge_e": 0.6}, "over_the_lowest_form_eV": {"r²SCAN": 0.0}}], "lowest_form_over_the_lowest_state_of_Sn_here_eV": {"r²SCAN": 0.0, "PBEsol": 0.0, "RPBE": 0.0}}, {"defect": "Sn in place of Ru, with one Ru vacancy", "searched": {"PET-MAD": {"starts": 292, "forms": 254, "paths": 579}, "r²SCAN": {"forms": 21, "paths": 18, "further_tops_looked_at": 17}}, "forms": [{"form": "A", "Sn": {"height_A": 0.62, "neighbours_A": {"Ru": [2.74, 2.78, 2.78, 2.83, 2.84, 2.84, 2.93, 2.93, 3.03, 3.23, 3.25, 3.41]}, "next_atom_beyond_those_A": 3.51, "Voronoi_volume_A3": 18.6, "from_the_nearest_Ru_site_A": 0.6, "Bader_charge_e": 0.52}, "emptiest_Ru_site_before_it_was_emptied": {"height_A": 0.56, "neighbours_A": {"Ru": [2.4, 2.46, 2.55, 2.61, 2.61, 2.64, 2.64, 2.64, 2.83, 3.13, 3.13]}, "next_atom_beyond_those_A": 3.53, "Voronoi_volume_A3": 13.9}, "nearest_atom_to_that_site_now_A": 1.9, "Sn_to_that_A": 1.9, "over_the_lowest_form_eV": {"r²SCAN": 0.0}}, {"form": "B", "Sn": {"height_A": 0.7, "neighbours_A": {"Ru": [2.57, 2.69, 2.69, 2.8, 2.82, 2.82, 2.83, 2.83, 2.86, 2.98, 3.0, 3.0, 3.32]}, "next_atom_beyond_those_A": 3.91, "Voronoi_volume_A3": 15.8, "from_the_nearest_Ru_site_A": 0.17, "Bader_charge_e": 0.55}, "emptiest_Ru_site_before_it_was_emptied": {"height_A": 0.56, "neighbours_A": {"Ru": [2.4, 2.46, 2.55, 2.61, 2.61, 2.64, 2.64, 2.64, 2.83, 3.13, 3.13]}, "next_atom_beyond_those_A": 3.53, "Voronoi_volume_A3": 13.9}, "nearest_atom_to_that_site_now_A": 2.18, "Sn_to_that_A": 4.91, "over_the_lowest_form_eV": {"r²SCAN": 0.9}}, {"form": "C", "Sn": {"height_A": 0.63, "neighbours_A": {"Ru": [2.62, 2.67, 2.68, 2.71, 2.74, 2.74, 2.76, 2.86, 2.9, 2.94]}, "next_atom_beyond_those_A": 3.64, "Voronoi_volume_A3": 17.2, "from_the_nearest_Ru_site_A": 0.2, "Bader_charge_e": 0.54}, "emptiest_Ru_site_before_it_was_emptied": {"height_A": 0.87, "neighbours_A": {"Ru": [2.46, 2.61, 2.61, 2.7, 2.7, 2.81, 2.82, 2.83, 2.84, 2.92, 2.92, 3.11]}, "next_atom_beyond_those_A": 3.49, "Voronoi_volume_A3": 14.9}, "nearest_atom_to_that_site_now_A": 2.31, "Sn_to_that_A": 2.42, "over_the_lowest_form_eV": {"r²SCAN": 0.99}}, {"form": "D", "Sn": {"height_A": 1.82, "neighbours_A": {"Ru": [2.58, 2.63, 2.65, 2.7, 2.72, 2.76, 2.81, 2.85, 2.87, 2.92]}, "next_atom_beyond_those_A": 3.61, "Voronoi_volume_A3": 16.6, "from_the_nearest_Ru_site_A": 0.21, "Bader_charge_e": 0.58}, "emptiest_Ru_site_before_it_was_emptied": {"height_A": 0.56, "neighbours_A": {"Ru": [2.4, 2.46, 2.55, 2.61, 2.61, 2.64, 2.64, 2.64, 2.83, 3.13, 3.13]}, "next_atom_beyond_those_A": 3.53, "Voronoi_volume_A3": 13.9}, "nearest_atom_to_that_site_now_A": 2.18, "Sn_to_that_A": 2.4, "over_the_lowest_form_eV": {"r²SCAN": 1.02}}, {"form": "E", "Sn": {"height_A": 0.69, "neighbours_A": {"Ru": [2.64, 2.68, 2.7, 2.76, 2.77, 2.84, 2.96, 2.96, 3.03, 3.07, 3.14]}, "next_atom_beyond_those_A": 3.47, "Voronoi_volume_A3": 17.8, "from_the_nearest_Ru_site_A": 0.38, "Bader_charge_e": 0.53}, "emptiest_Ru_site_before_it_was_emptied": {"height_A": 0.67, "neighbours_A": {"Ru": [2.6, 2.61, 2.61, 2.64, 2.64, 2.66, 2.66, 2.68, 2.69, 2.69, 2.78]}, "next_atom_beyond_those_A": 3.67, "Voronoi_volume_A3": 13.8}, "nearest_atom_to_that_site_now_A": 2.26, "Sn_to_that_A": 2.26, "over_the_lowest_form_eV": {"r²SCAN": 1.16}}, {"form": "F", "Sn": {"height_A": 0.61, "neighbours_A": {"Ru": [2.48, 2.56, 2.62, 2.66, 2.66, 2.68, 2.69, 2.69, 2.92]}, "next_atom_beyond_those_A": 3.21, "Voronoi_volume_A3": 14.9, "from_the_nearest_Ru_site_A": 0.06, "Bader_charge_e": 0.59}, "emptiest_Ru_site_before_it_was_emptied": {"height_A": 0.56, "neighbours_A": {"Ru": [2.4, 2.46, 2.55, 2.61, 2.61, 2.64, 2.64, 2.64, 2.83, 3.13, 3.13]}, "next_atom_beyond_those_A": 3.53, "Voronoi_volume_A3": 13.9}, "nearest_atom_to_that_site_now_A": 2.16, "Sn_to_that_A": 4.97, "over_the_lowest_form_eV": {"r²SCAN": 1.18}}, {"form": "G", "Sn": {"height_A": 0.63, "neighbours_A": {"Ru": [2.47, 2.53, 2.59, 2.64, 2.64, 2.67, 2.67, 2.68, 2.82]}, "next_atom_beyond_those_A": 3.28, "Voronoi_volume_A3": 14.6, "from_the_nearest_Ru_site_A": 0.1, "Bader_charge_e": 0.57}, "emptiest_Ru_site_before_it_was_emptied": {"height_A": 0.56, "neighbours_A": {"Ru": [2.4, 2.46, 2.55, 2.61, 2.61, 2.64, 2.64, 2.64, 2.83, 3.13, 3.13]}, "next_atom_beyond_those_A": 3.53, "Voronoi_volume_A3": 13.9}, "nearest_atom_to_that_site_now_A": 2.19, "Sn_to_that_A": 4.26, "over_the_lowest_form_eV": {"r²SCAN": 1.22}}], "lowest_form_over_the_lowest_state_of_Sn_here_eV": {"r²SCAN": 0.83, "PBEsol": 0.87, "RPBE": 0.77}, "main_hops": [{"hop": 1, "between_forms": ["C", "E"], "atoms_that_move_A": [["Sn", 2.07]], "Sn_at_the_top": {"height_A": 0.6, "neighbours_A": {"Ru": [2.54, 2.56, 2.59, 2.66]}, "next_atom_beyond_those_A": 2.94, "Voronoi_volume_A3": 18.9, "Bader_charge_e": 0.6}, "top_over_its_two_ends_eV": {"r²SCAN": [0.51, 0.34]}, "top_over_the_lowest_form_eV": {"r²SCAN": 1.5}}, {"hop": 2, "between_forms": ["one that isn't listed", "one that isn't listed"], "atoms_that_move_A": [["Ru", 2.08]], "Ru_at_the_top": {"height_A": 1.17, "neighbours_A": {"Ru": [2.39, 2.46, 2.47, 2.57, 2.69, 2.7]}, "next_atom_beyond_those_A": 3.05, "Voronoi_volume_A3": 16.0, "Bader_charge_e": 0.04}, "top_over_the_lowest_form_eV": {"r²SCAN": 1.92}}, {"hop": 3, "between_forms": ["E", "B"], "atoms_that_move_A": [["Ru", 2.4], ["Ru", 2.22]], "Ru_at_the_top": {"height_A": 0.56, "neighbours_A": {"Ru": [2.43, 2.45, 2.49, 2.62, 2.68, 2.78, 2.97, 3.03], "Sn": [2.97]}, "next_atom_beyond_those_A": 3.07, "Voronoi_volume_A3": 15.7, "Bader_charge_e": -0.03}, "top_over_its_two_ends_eV": {"r²SCAN": [0.86, 1.12]}, "top_over_the_lowest_form_eV": {"r²SCAN": 2.01}}, {"hop": 4, "between_forms": ["D", "G"], "atoms_that_move_A": [["Ru", 2.49], ["Sn", 2.35]], "Sn_at_the_top": {"height_A": 0.72, "neighbours_A": {"Ru": [2.52, 2.55, 2.57, 2.6, 2.64, 2.75, 2.75, 2.84, 2.86]}, "next_atom_beyond_those_A": 3.21, "Voronoi_volume_A3": 15.4, "Bader_charge_e": 0.57}, "top_over_its_two_ends_eV": {"r²SCAN": [1.25, 1.05]}, "top_over_the_lowest_form_eV": {"r²SCAN": 2.26}}, {"hop": 5, "between_forms": ["G", "F"], "atoms_that_move_A": [["Ru", 2.72], ["Ru", 2.22]], "Ru_at_the_top": {"height_A": 0.44, "neighbours_A": {"Ru": [2.4, 2.43, 2.44, 2.45, 2.67, 2.68, 2.79, 2.85]}, "next_atom_beyond_those_A": 3.1, "Voronoi_volume_A3": 14.5, "Bader_charge_e": -0.02, "moment_muB": 0.36}, "top_over_its_two_ends_eV": {"r²SCAN": [1.39, 1.43]}, "top_over_the_lowest_form_eV": {"r²SCAN": 2.6}}], "lowest_route_along_[0001]": {"hops_in_a_repeat": 10, "repeat_A": {"[0001]": 4.26, "[5-720]": 0.0}, "highest_hop": 3, "migration_barrier_eV": {"r²SCAN": 2.01, "PBEsol": 2.12, "RPBE": 1.88}}, "lowest_route_along_[5-720]": {"hops_in_a_repeat": 28, "repeat_A": {"[0001]": 0.0, "[5-720]": 9.75}, "highest_hop": 5, "migration_barrier_eV": {"r²SCAN": 2.6, "PBEsol": 2.69, "RPBE": 2.46}}}, {"defect": "Sn as an interstitial, or on a site beside an interstitial Ru atom", "searched": {"PET-MAD": {"starts": 171, "forms": 67, "paths": 788}, "r²SCAN": {"forms": 19, "paths": 12, "further_tops_looked_at": 8}}, "forms": [{"form": "A", "Sn": {"height_A": 0.78, "neighbours_A": {"Ru": [2.72, 2.74, 2.83, 2.83, 2.89, 2.9, 2.92, 2.92, 2.92, 3.13, 3.15, 3.16, 3.2]}, "next_atom_beyond_those_A": 3.42, "Voronoi_volume_A3": 17.6, "from_the_nearest_Ru_site_A": 0.2, "Bader_charge_e": 0.58}, "Ru_atom_farthest_off_a_site": {"height_A": 0.42, "neighbours_A": {"Ru": [2.13, 2.44, 2.51, 2.56, 2.56, 2.57, 2.57, 2.58, 2.68]}, "next_atom_beyond_those_A": 3.27, "Voronoi_volume_A3": 12.5, "from_the_nearest_Ru_site_A": 1.48}, "Sn_to_that_A": 4.45, "host_atoms_well_off_their_sites": 1, "over_the_lowest_form_eV": {"r²SCAN": 0.0}}, {"form": "B", "Sn": {"height_A": 0.81, "neighbours_A": {"Ru": [2.71, 2.74, 2.85, 2.85, 2.85, 2.87, 2.87, 2.89, 2.89, 3.06, 3.07, 3.14, 3.16]}, "next_atom_beyond_those_A": 3.42, "Voronoi_volume_A3": 17.1, "from_the_nearest_Ru_site_A": 0.17, "Bader_charge_e": 0.6}, "Ru_atom_farthest_off_a_site": {"height_A": 0.44, "neighbours_A": {"Ru": [2.15, 2.42, 2.48, 2.53, 2.57, 2.58, 2.58, 2.59, 2.66]}, "next_atom_beyond_those_A": 3.26, "Voronoi_volume_A3": 12.4, "from_the_nearest_Ru_site_A": 1.51}, "Sn_to_that_A": 5.37, "host_atoms_well_off_their_sites": 1, "over_the_lowest_form_eV": {"r²SCAN": 0.05}}, {"form": "C", "Sn": {"height_A": 2.01, "neighbours_A": {"Ru": [2.61, 2.63, 2.68, 2.71, 2.71, 2.85, 2.92, 3.01, 3.04, 3.1, 3.1, 3.16]}, "next_atom_beyond_those_A": 3.56, "Voronoi_volume_A3": 16.7, "from_the_nearest_Ru_site_A": 0.33, "Bader_charge_e": 0.59}, "Ru_atom_farthest_off_a_site": {"height_A": 0.42, "neighbours_A": {"Ru": [2.15, 2.44, 2.51, 2.53, 2.57, 2.61, 2.62, 2.64, 2.68]}, "next_atom_beyond_those_A": 3.28, "Voronoi_volume_A3": 12.9, "from_the_nearest_Ru_site_A": 1.46}, "Sn_to_that_A": 3.56, "host_atoms_well_off_their_sites": 2, "over_the_lowest_form_eV": {"r²SCAN": 0.64}}, {"form": "D", "Sn": {"height_A": 1.94, "neighbours_A": {"Ru": [2.51, 2.59, 2.6, 2.66, 2.68, 2.71, 2.77, 2.9, 2.92, 2.93, 2.98]}, "next_atom_beyond_those_A": 3.4, "Voronoi_volume_A3": 15.1, "from_the_nearest_Ru_site_A": 0.58, "Bader_charge_e": 0.61}, "Ru_atom_farthest_off_a_site": {"height_A": 0.73, "neighbours_A": {"Ru": [2.28, 2.31, 2.45, 2.47, 2.57, 2.65, 2.73, 2.85], "Sn": [2.59]}, "next_atom_beyond_those_A": 2.98, "Voronoi_volume_A3": 12.7, "from_the_nearest_Ru_site_A": 1.82}, "Sn_to_that_A": 2.59, "host_atoms_well_off_their_sites": 3, "over_the_lowest_form_eV": {"r²SCAN": 1.15}}, {"form": "E", "Sn": {"height_A": 0.62, "neighbours_A": {"Ru": [2.36, 2.42, 2.47, 2.57, 2.61, 2.62, 2.64, 2.64, 2.76]}, "next_atom_beyond_those_A": 3.29, "Voronoi_volume_A3": 13.2, "from_the_nearest_Ru_site_A": 1.7, "Bader_charge_e": 0.59}, "over_the_lowest_form_eV": {"r²SCAN": 1.89}}], "lowest_form_over_the_lowest_state_of_Sn_here_eV": {"r²SCAN": 2.07, "PBEsol": 2.18, "RPBE": 1.92}, "main_hops": [{"hop": 1, "between_forms": ["C", "D"], "atoms_that_move_A": [["Ru", 2.38], ["Sn", 2.26], ["Ru", 2.05]], "Sn_at_the_top": {"height_A": 1.8, "neighbours_A": {"Ru": [2.48, 2.56, 2.6, 2.64, 2.68, 2.79, 2.95, 3.05]}, "next_atom_beyond_those_A": 3.17, "Voronoi_volume_A3": 16.6, "Bader_charge_e": 0.65}, "top_over_its_two_ends_eV": {"r²SCAN": [0.89, 0.39]}, "top_over_the_lowest_form_eV": {"r²SCAN": 1.53}}, {"hop": 2, "between_forms": ["E", "one that isn't listed"], "atoms_that_move_A": [["Ru", 2.16], ["Sn", 2.02], ["Ru", 1.48], ["Ru", 1.23], ["Ru", 1.15]], "Sn_at_the_top": {"height_A": 1.05, "neighbours_A": {"Ru": [2.39, 2.54, 2.54, 2.6, 2.6, 2.6, 2.73, 2.74, 2.91, 2.91, 3.07]}, "next_atom_beyond_those_A": 3.53, "Voronoi_volume_A3": 13.9, "Bader_charge_e": 0.62}, "top_over_the_lowest_form_eV": {"r²SCAN": 2.07}}, {"hop": 3, "between_forms": ["A", "E"], "atoms_that_move_A": [["Ru", 2.46], ["Ru", 2.43], ["Ru", 1.59], ["Sn", 1.51]], "Sn_at_the_top": {"height_A": 0.54, "neighbours_A": {"Ru": [2.35, 2.43, 2.51, 2.55, 2.6, 2.64, 2.66, 2.72, 2.74]}, "next_atom_beyond_those_A": 3.28, "Voronoi_volume_A3": 13.5, "Bader_charge_e": 0.6}, "top_over_its_two_ends_eV": {"r²SCAN": [2.08, 0.18]}, "top_over_the_lowest_form_eV": {"r²SCAN": 2.08}}], "lowest_route_along_[0001]": {"hops_in_a_repeat": 6, "repeat_A": {"[0001]": 4.26, "[5-720]": 0.0}, "highest_hop": 1, "migration_barrier_eV": {"r²SCAN": 1.53, "PBEsol": 1.64, "RPBE": 1.44}}, "lowest_route_along_[5-720]": {"hops_in_a_repeat": 14, "repeat_A": {"[0001]": 0.0, "[5-720]": 9.75}, "highest_hop": 3, "migration_barrier_eV": {"r²SCAN": 2.08, "PBEsol": 2.22, "RPBE": 2.01}}}], "result": {"in the perfect crystal": {"carried_in_r²SCAN_by": "Sn in place of Ru, with one Ru vacancy", "activation_energy_eV": {"r²SCAN": 4.78, "PBEsol": 5.06, "RPBE": 4.44}}, "along [0001]": {"carried_in_r²SCAN_by": "Sn in place of Ru, with one Ru vacancy", "activation_energy_eV": {"r²SCAN": 2.85, "PBEsol": 2.99, "RPBE": 2.65}}, "along [5-720]": {"carried_in_r²SCAN_by": "Sn in place of Ru, with one Ru vacancy", "activation_energy_eV": {"r²SCAN": 3.44, "PBEsol": 3.57, "RPBE": 3.23}}, "segregation_energy_eV_negative_if_bound": {"r²SCAN": -1.16, "PBEsol": -1.22, "RPBE": -1.12}, "easiest_top_over_the_lowest_state_in_the_perfect_crystal_eV": {"r²SCAN": 1.69, "PBEsol": 1.78, "RPBE": 1.53}, "easiest_direction_less_the_perfect_crystal_eV": {"r²SCAN": -1.93, "PBEsol": -2.06, "RPBE": -1.79}, "agreement": "The methods agree on the sign. In r²SCAN, PBEsol and RPBE the activation energy is lower along the boundary. They span 0.27 eV, or 13% of the largest.", "with_the_segregation_energy_counted": {"about": "That difference plus the segregation energy is the change in the activation energy of the flux of Sn, while it's dilute and in equilibrium with the perfect crystal. A strongly bound one soon fills its sites, and then gains less.", "easiest_direction_less_the_perfect_crystal_eV": {"r²SCAN": -3.1, "PBEsol": -3.28, "RPBE": -2.92}, "agreement": "The methods agree on the sign. In r²SCAN, PBEsol and RPBE that flux has a lower activation energy along the boundary. They span 0.36 eV, or 11% of the largest."}, "log10_rates": {"about": "The common logarithm of (kT/h) exp(−E/kT), per second, with that activation energy as E. The prefactor is assumed, and entropies and correlation are left out, so it may be off by a few powers of ten.", "at_100_C": {"easiest direction": {"r²SCAN": -25.6, "PBEsol": -27.5, "RPBE": -22.9, "spread": 4.6}, "perfect crystal": {"r²SCAN": -51.7, "PBEsol": -55.4, "RPBE": -47.1, "spread": 8.3}}, "at_400_C": {"easiest direction": {"r²SCAN": -8.2, "PBEsol": -9.2, "RPBE": -6.7, "spread": 2.5}, "perfect crystal": {"r²SCAN": -22.6, "PBEsol": -24.7, "RPBE": -20.1, "spread": 4.6}}}}, "structures": {"of": "Sn in place of Ru, with one Ru vacancy, at the boundary, relaxed in r²SCAN", "cell_A": [[8.5247, 0.0, 0.0], [4.2623, 9.7498, 0.0], [0.0, 0.0, 23.9904]], "boundary_at_z_A": 12.0, "symbols": "Ru Ru Ru Ru Ru Ru Ru Ru Ru Ru Ru Ru Ru Ru Ru Ru Ru Ru Ru Ru Ru Ru Ru Ru Ru Ru Ru Ru Ru Ru Ru Ru Ru Ru Ru Ru Ru Ru Ru Ru Ru Ru Ru Ru Ru Ru Ru Ru Ru Ru Ru Ru Ru Ru Ru Ru Ru Ru Ru Ru Ru Ru Ru Ru Ru Ru Ru Ru Ru Ru Ru Ru Ru Ru Ru Ru Ru Ru Ru Ru Ru Ru Ru Ru Ru Ru Ru Ru Ru Ru Ru Ru Ru Ru Ru Ru Ru Ru Ru Ru Ru Ru Ru Ru Ru Ru Ru Ru Ru Ru Ru Ru Ru Ru Ru Ru Ru Ru Ru Ru Ru Ru Ru Ru Ru Ru Ru Ru Ru Ru Ru Ru Ru Ru Ru Ru Ru Ru Ru Ru Ru Ru Sn", "lowest_form_A": [[3.2, 2.25, 0.56], [1.07, 8.08, 0.67], [3.2, 9.56, 0.87], [1.07, 5.43, 0.98], [3.2, 6.9, 1.82], [1.07, 2.8, 1.96], [1.07, 7.67, 22.03], [3.2, 2.03, 22.17], [1.07, 0.56, 23.01], [3.2, 4.69, 23.12], [1.07, 3.2, 23.32], [3.2, 7.13, 23.43], [7.46, 2.25, 0.56], [5.33, 8.08, 0.67], [7.46, 9.56, 0.87], [5.33, 5.43, 0.98], [7.46, 6.9, 1.82], [5.33, 2.8, 1.96], [5.33, 7.67, 22.03], [7.46, 2.03, 22.17], [5.33, 0.56, 23.01], [7.46, 4.69, 23.12], [5.33, 3.2, 23.32], [7.46, 7.13, 23.43], [3.2, 4.31, 2.22], [1.07, 0.19, 2.49], [3.2, 1.64, 3.04], [1.07, 7.28, 3.24], [3.2, 8.79, 3.58], [1.07, 4.68, 3.75], [3.2, 6.15, 4.33], [1.07, 2.04, 4.54], [3.19, 3.55, 4.88], [1.07, 9.18, 5.08], [3.2, 0.91, 5.63], [1.07, 6.54, 5.84], [3.21, 8.06, 6.19], [1.07, 3.93, 6.42], [3.2, 5.42, 6.92], [1.07, 1.31, 7.15], [3.2, 2.8, 7.48], [1.07, 8.46, 7.68], [3.19, 0.18, 8.27], [1.07, 5.82, 8.39], [3.2, 7.32, 8.76], [1.07, 3.18, 8.98], [3.22, 4.67, 9.53], [1.07, 0.54, 9.84], [3.2, 2.05, 10.09], [1.07, 7.71, 10.17], [3.19, 9.18, 11.02], [3.19, 6.53, 11.34], [1.07, 7.53, 12.54], [3.2, 1.69, 12.6], [1.07, 0.22, 12.78], [3.3, 4.34, 13.02], [1.07, 2.86, 13.67], [3.2, 6.96, 13.96], [1.07, 5.46, 14.26], [3.2, 9.57, 14.46], [1.07, 8.12, 15.04], [3.19, 2.46, 15.2], [1.07, 0.97, 15.52], [3.2, 5.07, 15.74], [1.07, 3.58, 16.23], [3.2, 7.71, 16.52], [1.07, 6.19, 16.85], [3.19, 0.57, 17.06], [1.07, 8.83, 17.61], [3.19, 3.19, 17.79], [1.07, 1.69, 18.16], [3.2, 5.81, 18.37], [1.07, 4.32, 18.9], [3.2, 8.44, 19.12], [1.07, 6.93, 19.46], [3.2, 1.28, 19.66], [1.07, 9.56, 20.24], [3.2, 3.92, 20.4], [1.07, 2.42, 20.74], [3.2, 6.52, 20.95], [1.07, 5.07, 21.5], [3.2, 9.19, 21.77], [7.46, 4.31, 2.22], [5.33, 0.19, 2.49], [7.46, 1.64, 3.04], [5.33, 7.28, 3.24], [7.46, 8.79, 3.58], [5.33, 4.68, 3.75], [7.46, 6.15, 4.33], [5.33, 2.04, 4.54], [7.46, 3.54, 4.87], [5.33, 9.18, 5.08], [7.46, 0.91, 5.63], [5.33, 6.55, 5.83], [7.45, 8.06, 6.19], [5.33, 3.94, 6.38], [7.46, 5.42, 6.92], [5.33, 1.31, 7.14], [7.46, 2.8, 7.48], [5.33, 8.48, 7.71], [7.46, 0.18, 8.27], [5.33, 5.8, 8.41], [7.46, 7.32, 8.76], [5.33, 3.21, 8.96], [7.43, 4.67, 9.53], [5.33, 0.56, 9.79], [7.46, 2.05, 10.09], [5.33, 7.67, 10.18], [7.47, 9.18, 11.02], [5.33, 5.1, 11.19], [7.47, 6.54, 11.34], [5.33, 2.63, 11.42], [5.33, 7.49, 12.56], [7.46, 1.69, 12.6], [5.33, 0.24, 12.84], [7.36, 4.34, 13.02], [5.33, 2.83, 13.82], [7.46, 6.96, 13.96], [5.33, 5.46, 14.26], [7.46, 9.57, 14.46], [5.33, 8.13, 15.02], [7.47, 2.46, 15.2], [5.33, 0.96, 15.57], [7.46, 5.07, 15.74], [5.33, 3.59, 16.3], [7.46, 7.71, 16.52], [5.33, 6.2, 16.86], [7.47, 0.57, 17.06], [5.33, 8.83, 17.61], [7.47, 3.19, 17.79], [5.33, 1.69, 18.16], [7.46, 5.81, 18.37], [5.33, 4.32, 18.9], [7.46, 8.44, 19.12], [5.33, 6.93, 19.46], [7.46, 1.28, 19.66], [5.33, 9.56, 20.24], [7.46, 3.92, 20.4], [5.33, 2.42, 20.75], [7.46, 6.52, 20.95], [5.33, 5.07, 21.5], [7.46, 9.19, 21.77], [1.07, 4.52, 11.38]], "top_of_the_easiest_route_A": [[3.2, 2.25, 0.56], [1.07, 8.08, 0.67], [3.2, 9.56, 0.87], [1.07, 5.43, 0.98], [3.2, 6.9, 1.82], [1.07, 2.8, 1.96], [1.07, 7.67, 22.03], [3.2, 2.03, 22.17], [1.07, 0.56, 23.01], [3.2, 4.69, 23.12], [1.07, 3.2, 23.32], [3.2, 7.13, 23.43], [7.46, 2.25, 0.56], [5.33, 8.08, 0.67], [7.46, 9.56, 0.87], [5.33, 5.43, 0.98], [7.46, 6.9, 1.82], [5.33, 2.8, 1.96], [5.33, 7.67, 22.03], [7.46, 2.03, 22.17], [5.33, 0.56, 23.01], [7.46, 4.69, 23.12], [5.33, 3.2, 23.32], [7.46, 7.13, 23.43], [3.2, 4.31, 2.22], [1.07, 0.18, 2.49], [3.2, 1.63, 3.04], [1.07, 7.28, 3.24], [3.2, 8.78, 3.59], [1.07, 4.68, 3.74], [3.2, 6.15, 4.33], [1.07, 2.04, 4.53], [3.2, 3.54, 4.87], [1.07, 9.18, 5.08], [3.2, 0.9, 5.62], [1.07, 6.54, 5.85], [3.2, 8.05, 6.22], [1.07, 3.94, 6.38], [3.2, 5.42, 6.94], [1.07, 1.31, 7.14], [3.21, 2.8, 7.46], [1.08, 8.46, 7.71], [3.2, 0.18, 8.27], [1.07, 5.81, 8.42], [3.21, 7.3, 8.86], [1.05, 3.18, 8.91], [3.25, 4.59, 9.47], [1.06, 0.62, 9.78], [3.26, 2.06, 10.07], [1.0, 7.72, 10.19], [3.22, 9.26, 11.03], [1.08, 2.7, 11.4], [0.89, 7.61, 12.56], [3.23, 1.74, 12.59], [1.04, 0.42, 12.77], [3.18, 4.24, 13.15], [1.03, 2.87, 13.83], [3.2, 7.01, 13.8], [1.06, 5.51, 14.26], [3.2, 9.6, 14.43], [1.09, 8.13, 15.02], [3.2, 2.46, 15.21], [1.06, 0.98, 15.56], [3.19, 5.11, 15.72], [1.06, 3.62, 16.3], [3.19, 7.71, 16.5], [1.06, 6.22, 16.85], [3.2, 0.57, 17.06], [1.06, 8.84, 17.6], [3.2, 3.21, 17.79], [1.06, 1.7, 18.16], [3.2, 5.82, 18.36], [1.07, 4.33, 18.91], [3.2, 8.44, 19.12], [1.06, 6.94, 19.46], [3.2, 1.29, 19.66], [1.07, 9.57, 20.24], [3.2, 3.92, 20.4], [1.06, 2.42, 20.75], [3.2, 6.52, 20.94], [1.06, 5.07, 21.5], [3.2, 9.19, 21.77], [7.46, 4.31, 2.22], [5.33, 0.18, 2.49], [7.46, 1.63, 3.04], [5.33, 7.28, 3.24], [7.46, 8.78, 3.58], [5.33, 4.68, 3.74], [7.46, 6.14, 4.34], [5.33, 2.04, 4.54], [7.46, 3.54, 4.87], [5.33, 9.17, 5.08], [7.47, 0.91, 5.62], [5.33, 6.54, 5.85], [7.47, 8.05, 6.19], [5.34, 3.94, 6.4], [7.46, 5.41, 6.94], [5.34, 1.28, 7.13], [7.46, 2.8, 7.45], [5.32, 8.45, 7.68], [7.46, 0.16, 8.29], [5.34, 5.82, 8.43], [7.47, 7.32, 8.76], [5.36, 3.15, 8.94], [7.42, 4.61, 9.64], [5.33, 0.51, 9.83], [7.42, 2.04, 10.08], [5.4, 7.81, 10.14], [7.43, 9.23, 11.03], [4.26, 6.0, 11.43], [7.26, 6.49, 11.34], [5.27, 3.79, 11.36], [5.48, 7.76, 12.62], [7.44, 1.77, 12.59], [5.36, 0.28, 12.75], [7.47, 4.32, 13.0], [5.36, 2.85, 13.72], [7.45, 6.98, 13.98], [5.3, 5.5, 14.17], [7.46, 9.59, 14.44], [5.3, 8.12, 15.08], [7.44, 2.47, 15.23], [5.33, 0.97, 15.55], [7.44, 5.09, 15.73], [5.32, 3.61, 16.25], [7.45, 7.72, 16.53], [5.32, 6.22, 16.84], [7.45, 0.58, 17.06], [5.32, 8.84, 17.62], [7.45, 3.21, 17.8], [5.32, 1.7, 18.15], [7.46, 5.81, 18.36], [5.32, 4.32, 18.9], [7.46, 8.44, 19.13], [5.33, 6.94, 19.45], [7.46, 1.29, 19.66], [5.32, 9.57, 20.25], [7.46, 3.92, 20.4], [5.33, 2.42, 20.74], [7.46, 6.52, 20.94], [5.33, 5.07, 21.5], [7.46, 9.19, 21.77], [1.38, 5.29, 11.34]]}, "notes_on_the_results": {"doubts": ["For Sn as an interstitial, or on a site beside an interstitial Ru atom, at the boundary: its highest hop along [0001] moves 3 atoms at once, by 6.7 Å in all, in a cell only 8.5 Å wide, so its barrier may depend on that width.", "For Sn as an interstitial, or on a site beside an interstitial Ru atom, at the boundary: its highest hop along [5-720] moves 4 atoms at once, by 8.0 Å in all, in a cell only 8.5 Å wide, so its barrier may depend on that width."]}, "run_times": ["search for forms and paths on the learned potential PET-MAD, 27 runs (95 to 145 atoms): 2 to 2,326 s each on 8 vCPUs (AMD EPYC, AMD EPYC 9755, Intel Xeon).", "search for forms and paths on the learned potential PET-MAD, 4 runs (143 to 145 atoms): 28 to 5,366 s each on 16 vCPUs (AMD EPYC, AMD EPYC 9755).", "force constants on the learned potential PET-MAD, from which DFT's optimiser starts, 22 runs (143 to 145 atoms): 45 to 316 s each on 8 vCPUs (AMD EPYC, AMD EPYC 9755, Intel Xeon).", "r²SCAN relaxations of forms, paths and saddles in the DFT code, 28 runs (143 to 145 atoms): 14 to 174 s each on one H100.", "r²SCAN single point, with a search for lower electronic states, in the DFT code, 21 runs (143 to 145 atoms): 50 to 87 s each on one H100.", "PBEsol stresses of the perfect crystal, for its lattice, in the DFT code (2 atoms): 13 s on 16 vCPUs (AMD EPYC).", "PBEsol single point, with a search for lower electronic states, in the DFT code, 9 runs (143 to 145 atoms): 22 to 38 s each on one H100.", "RPBE stresses of the perfect crystal, for its lattice, in the DFT code (2 atoms): 13 s on 16 vCPUs (AMD EPYC).", "RPBE single point, with a search for lower electronic states, in the DFT code, 9 runs (143 to 145 atoms): 24 to 38 s each on one H100.", "r²SCAN single point, with a search for lower electronic states, in the DFT code (144 atoms): 60 s on one H200.", "PBEsol single point, with a search for lower electronic states, in the DFT code (144 atoms): 22 s on one H200.", "RPBE single point, with a search for lower electronic states, in the DFT code (144 atoms): 25 s on one H200.", "r²SCAN relaxations of forms, paths and saddles in the DFT code, 7 runs (95 to 96 atoms): 186 to 568 s each on 8 vCPUs (AMD EPYC, AMD EPYC 9755).", "r²SCAN single point, with a search for lower electronic states, in the DFT code, 7 runs (95 to 96 atoms): 676 to 1,143 s each on 8 vCPUs (AMD EPYC, AMD EPYC 9755).", "PBEsol single point, with a search for lower electronic states, in the DFT code, 5 runs (95 to 96 atoms): 238 to 513 s each on 8 vCPUs (AMD EPYC, AMD EPYC 9755).", "RPBE single point, with a search for lower electronic states, in the DFT code, 5 runs (95 to 96 atoms): 251 to 523 s each on 8 vCPUs (AMD EPYC, AMD EPYC 9755)."]}